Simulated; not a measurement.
{"formula": "CoGa2O4", "space_group": "Imma", "property": "magnetic order and moments", "units": {"net spin moment": "μB per formula unit", "spin moment of Co": "μB"}, "notes": ["An atom's calculated moment is the spin within a sphere whose radius is about 0.4 of its shortest bond. That isn't what is measured: in an ionic crystal it leaves out part of the ion's spin, a tenth in one test. So no difference from a measured moment is worked out.", "A ground state's magnetic order is among collinear orders.", "A ground state's net spin moment is of the spins alone.", "A ground state's spin moment of Co is of the spin within an atomic sphere.", "A hybrid's magnetic order is among a few collinear orders from r²SCAN's search.", "The starting structure is a calculated one from the Alexandria database, with 14 atoms in the primitive cell.", "The real crystal is a cubic spinel with somewhat over half its Co on octahedral sites, mixed with Ga, and the rest on tetrahedral ones. This is an ordered model with all of it on octahedral sites, in Imma, whose a and b axes lie at 45° to the cube's.", "The ground states with a U are in r²SCAN+U (U = 2.3 eV on Co) and PBE+U (U = 3.32 eV on Co).", "Each ground state has the lowest of a few collinear magnetic orders, which needn't be the real crystal's.", "A method without structure_from relaxed the crystal itself. Its time sums all of its runs on this crystal, with any search of magnetic orders. A method with structure_from starts from that ground state, whose runs its time leaves out, and so does one with relaxed_again_from, which then relaxes the crystal by its own method. Runs on elements and free atoms, which many crystals share, are mostly left out too. Machines differ, so like runs' times can differ severalfold. K-points are counted before symmetry."], "notes_on_several_methods": [{"methods": ["LDA", "AM05", "BLYP", "PBE", "PBEsol", "revPBE", "RPBE", "BEEF-vdW", "optB86b-vdW", "optB88-vdW", "PBE+D3", "rev-vdW-DF2", "revPBE+D3", "rVV10", "vdW-DF-cx", "vdW-DF2", "vdW-DF3-opt2"], "note": "The ground state's runs didn't search the filling of the open d or f shell, so a state of lower energy, perhaps with a gap, may have been missed."}], "calculated": {"the local density approximation": [{"method": "LDA", "program": "our DFT code", "qualified_as": {"net spin moment": "in its own antiferromagnetic order"}, "values": {"magnetic order": "antiferromagnetic", "net spin moment": 0.0, "spin moment of Co": 2.39}, "vCPU_hours": 1.4, "longest_run": "Our DFT code, LDA single point with band energies (28 atoms, 336 k-points, bands at 170 k-points, spin-polarised): 66 s on 16 vCPUs (AMD EPYC)"}], "GGAs": [{"method": "AM05", "program": "VASP 6.6.1", "qualified_as": {"net spin moment": "in its own antiferromagnetic order"}, "caution": "Some of these results are doubtful; see the notes after them.", "values": {"magnetic order": "antiferromagnetic", "net spin moment": 0.0, "spin moment of Co": 2.41}, "notes_on_the_results": {"notes": ["Its relaxed structure has space group Imm2.", "The order that is lowest in the list ends 12.0 meV per Co above this one. It seems to lack the change of structure that this one has. So that difference may be no coupling of the spins, and the pattern of the opposed spins is in doubt."]}}, {"method": "BLYP", "program": "our DFT code", "qualified_as": {"net spin moment": "in its own antiferromagnetic order"}, "values": {"magnetic order": "antiferromagnetic", "net spin moment": 0.0, "spin moment of Co": 2.46}, "vCPU_hours": 5.8, "longest_run": "Our DFT code, BLYP relaxation (28 atoms, 120 k-points, spin-polarised, 5 steps): 5.5 min on 16 vCPUs (Intel Xeon)"}, {"method": "PBE", "program": "VASP 6.6.1", "qualified_as": {"net spin moment": "in its own antiferromagnetic order"}, "values": {"magnetic order": "antiferromagnetic", "net spin moment": 0.0, "spin moment of Co": 2.43}}, {"method": "PBE", "program": "our DFT code", "qualified_as": {"net spin moment": "in its own antiferromagnetic order"}, "values": {"magnetic order": "antiferromagnetic", "net spin moment": 0.0, "spin moment of Co": 2.46}, "vCPU_hours": 6.0, "longest_run": "Our DFT code, PBE relaxation (28 atoms, 147 k-points, spin-polarised, 8 steps): 5.1 min on 16 vCPUs (AMD EPYC)"}, {"method": "PBEsol", "program": "our DFT code", "qualified_as": {"net spin moment": "in its own antiferromagnetic order"}, "caution": "Some of these results are doubtful; see the notes after them.", "values": {"magnetic order": "antiferromagnetic", "net spin moment": 0.0, "spin moment of Co": 2.41}, "vCPU_hours": 7.5, "longest_run": "Our DFT code, PBEsol relaxation (28 atoms, 150 k-points, spin-polarised, 12 steps): 10 min on 16 vCPUs (AMD EPYC)", "notes_on_the_results": {"notes": ["Its relaxed structure has space group Imm2.", "The order that is lowest in the list ends 6.8 meV per Co above this one. It seems to lack the change of structure that this one has. So that difference may be no coupling of the spins, and the pattern of the opposed spins is in doubt."]}}, {"method": "PBEsol", "program": "VASP 6.6.1", "qualified_as": {"net spin moment": "in its own antiferromagnetic order"}, "caution": "Some of these results are doubtful; see the notes after them.", "values": {"magnetic order": "antiferromagnetic", "net spin moment": 0.0, "spin moment of Co": 2.42}, "notes_on_the_results": {"notes": ["Its relaxed structure has space group Imm2.", "The order that is lowest in the list ends 6.1 meV per Co above this one. It seems to lack the change of structure that this one has. So that difference may be no coupling of the spins, and the pattern of the opposed spins is in doubt."]}}, {"method": "revPBE", "program": "our DFT code", "qualified_as": {"net spin moment": "in its own antiferromagnetic order"}, "values": {"magnetic order": "antiferromagnetic", "net spin moment": 0.0, "spin moment of Co": 2.47}, "vCPU_hours": 19, "longest_run": "Our DFT code, revPBE relaxation (28 atoms, 288 k-points, spin-polarised, 8 steps): 11 min on 16 vCPUs (AMD EPYC)"}, {"method": "RPBE", "program": "our DFT code", "qualified_as": {"net spin moment": "in its own antiferromagnetic order"}, "values": {"magnetic order": "antiferromagnetic", "net spin moment": 0.0, "spin moment of Co": 2.48}, "vCPU_hours": 9.1, "longest_run": "Our DFT code, RPBE relaxation (28 atoms, 120 k-points, spin-polarised, 7 steps): 7.4 min on 16 vCPUs (AMD EPYC)"}], "GGAs with dispersion forces": [{"method": "BEEF-vdW", "program": "VASP 6.6.1", "qualified_as": {"net spin moment": "in its own antiferromagnetic order"}, "values": {"magnetic order": "antiferromagnetic", "net spin moment": 0.0, "spin moment of Co": 2.49}}, {"method": "optB86b-vdW", "program": "VASP 6.6.1", "qualified_as": {"net spin moment": "in its own antiferromagnetic order"}, "values": {"magnetic order": "antiferromagnetic", "net spin moment": 0.0, "spin moment of Co": 2.45}}, {"method": "optB88-vdW", "program": "VASP 6.6.1", "qualified_as": {"net spin moment": "in its own antiferromagnetic order"}, "values": {"magnetic order": "antiferromagnetic", "net spin moment": 0.0, "spin moment of Co": 2.45}}, {"method": "PBE+D3", "program": "our DFT code", "qualified_as": {"net spin moment": "in its own antiferromagnetic order"}, "caution": "Some of these results are doubtful; see the notes after them.", "values": {"magnetic order": "antiferromagnetic", "net spin moment": 0.0, "spin moment of Co": 2.45}, "vCPU_hours": 7.4, "longest_run": "Our DFT code, PBE+D3 relaxation (28 atoms, 150 k-points, spin-polarised, 8 steps): 5.5 min on 16 vCPUs (AMD EPYC)", "notes_on_the_results": {"notes": ["D3's coefficients change steeply with this crystal's size, which may have given it a false cell, energy, modulus or magnetic order."]}}, {"method": "rev-vdW-DF2", "program": "VASP 6.6.1", "qualified_as": {"net spin moment": "in its own antiferromagnetic order"}, "values": {"magnetic order": "antiferromagnetic", "net spin moment": 0.0, "spin moment of Co": 2.44}}, {"method": "revPBE+D3", "program": "our DFT code", "qualified_as": {"net spin moment": "in its own antiferromagnetic order"}, "caution": "Some of these results are doubtful; see the notes after them.", "values": {"magnetic order": "antiferromagnetic", "net spin moment": 0.0, "spin moment of Co": 2.46}, "vCPU_hours": 9.7, "longest_run": "Our DFT code, revPBE+D3 relaxation (28 atoms, 150 k-points, spin-polarised, 10 steps): 9.8 min on 16 vCPUs (AMD EPYC)", "notes_on_the_results": {"notes": ["D3's coefficients change steeply with this crystal's size, which may have given it a false cell, energy, modulus or magnetic order."]}}, {"method": "rVV10", "program": "VASP 6.6.1", "qualified_as": {"net spin moment": "in its own antiferromagnetic order"}, "values": {"magnetic order": "antiferromagnetic", "net spin moment": 0.0, "spin moment of Co": 2.42}}, {"method": "vdW-DF-cx", "program": "VASP 6.6.1", "qualified_as": {"net spin moment": "in its own antiferromagnetic order"}, "values": {"magnetic order": "antiferromagnetic", "net spin moment": 0.0, "spin moment of Co": 2.44}}, {"method": "vdW-DF2", "program": "VASP 6.6.1", "qualified_as": {"net spin moment": "in its own antiferromagnetic order"}, "values": {"magnetic order": "antiferromagnetic", "net spin moment": 0.0, "spin moment of Co": 2.45}}, {"method": "vdW-DF3-opt2", "program": "VASP 6.6.1", "qualified_as": {"net spin moment": "in its own antiferromagnetic order"}, "values": {"magnetic order": "antiferromagnetic", "net spin moment": 0.0, "spin moment of Co": 2.44}}], "meta-GGAs": [{"method": "LAK", "program": "VASP 6.6.1", "qualified_as": {"net spin moment": "in its own antiferromagnetic order"}, "values": {"magnetic order": "antiferromagnetic", "net spin moment": 0.0, "spin moment of Co": 2.59}}, {"method": "MS2", "program": "VASP 6.6.1", "qualified_as": {"net spin moment": "in its own antiferromagnetic order"}, "values": {"magnetic order": "antiferromagnetic", "net spin moment": 0.0, "spin moment of Co": 2.5}}, {"method": "revTPSS", "program": "VASP 6.6.1", "qualified_as": {"net spin moment": "in its own antiferromagnetic order"}, "values": {"magnetic order": "antiferromagnetic", "net spin moment": 0.0, "spin moment of Co": 2.48}}, {"method": "r²SCAN", "program": "our DFT code", "qualified_as": {"magnetic order": "its energy against the other sort of order wasn't established", "net spin moment": "in its own antiferromagnetic order"}, "caution": "Some of these results are doubtful; see the notes after them.", "values": {"magnetic order": "antiferromagnetic", "net spin moment": 0.0, "spin moment of Co": 2.53}, "vCPU_hours": 3.8, "longest_run": "Our DFT code, r²SCAN relaxation (28 atoms, 300 k-points, spin-polarised, 6 steps): 4.5 min on 16 vCPUs (AMD EPYC)", "notes_on_the_results": {"notes": ["Parallel spins stay a metal, where this order has a gap. They may have missed a filling of the orbitals that would give them one too, so the difference between the two may not be a coupling of the spins, and isn't counted as one."]}}, {"method": "r²SCAN", "program": "VASP 6.6.1", "qualified_as": {"net spin moment": "in its own antiferromagnetic order"}, "values": {"magnetic order": "antiferromagnetic", "net spin moment": 0.0, "spin moment of Co": 2.54}}, {"method": "r²SCAN+D3", "program": "our DFT code", "qualified_as": {"magnetic order": "its energy against the other sort of order wasn't established", "net spin moment": "in its own antiferromagnetic order"}, "caution": "Some of these results are doubtful; see the notes after them.", "values": {"magnetic order": "antiferromagnetic", "net spin moment": 0.0, "spin moment of Co": 2.52}, "vCPU_hours": 3.0, "longest_run": "Our DFT code, r²SCAN+D3 relaxation (28 atoms, 300 k-points, spin-polarised, 6 steps): 4.4 min on 16 vCPUs (AMD EPYC)", "notes_on_the_results": {"notes": ["Parallel spins stay a metal, where this order has a gap. They may have missed a filling of the orbitals that would give them one too, so the difference between the two may not be a coupling of the spins, and isn't counted as one."]}}, {"method": "r²SCAN+D4", "program": "our DFT code", "qualified_as": {"magnetic order": "its energy against the other sort of order wasn't established", "net spin moment": "in its own antiferromagnetic order"}, "caution": "Some of these results are doubtful; see the notes after them.", "values": {"magnetic order": "antiferromagnetic", "net spin moment": 0.0, "spin moment of Co": 2.53}, "vCPU_hours": 3.6, "longest_run": "Our DFT code, r²SCAN+D4 relaxation (28 atoms, 300 k-points, spin-polarised, 9 steps): 5.6 min on 16 vCPUs (AMD EPYC)", "notes_on_the_results": {"notes": ["Parallel spins stay a metal, where this order has a gap. They may have missed a filling of the orbitals that would give them one too, so the difference between the two may not be a coupling of the spins, and isn't counted as one."]}}, {"method": "r²SCAN+rVV10", "program": "our DFT code", "qualified_as": {"net spin moment": "in its own antiferromagnetic order"}, "values": {"magnetic order": "antiferromagnetic", "net spin moment": 0.0, "spin moment of Co": 2.52}, "vCPU_hours": 9.9, "longest_run": "Our DFT code, r²SCAN+rVV10 relaxation (28 atoms, 64 k-points, spin-polarised, 10 steps): 9.3 min on 32 vCPUs (AMD EPYC)"}], "functionals with a Hubbard U": [{"method": "PBE+U", "program": "our DFT code", "qualified_as": {"net spin moment": "in its own antiferromagnetic order"}, "values": {"magnetic order": "antiferromagnetic", "net spin moment": 0.0, "spin moment of Co": 2.55}, "vCPU_hours": 1.6, "longest_run": "Our DFT code, PBE+U search for the lowest filling of the orbitals (14 atoms, 16 k-points, spin-polarised, light settings): 77 s on 4 vCPUs (AMD EPYC)"}, {"method": "r²SCAN+U", "program": "our DFT code", "qualified_as": {"net spin moment": "in its own antiferromagnetic order"}, "values": {"magnetic order": "antiferromagnetic", "net spin moment": 0.0, "spin moment of Co": 2.59}, "vCPU_hours": 2.2, "longest_run": "Our DFT code, r²SCAN+U relaxation (14 atoms, 4×4×4 k-mesh, spin-polarised, 9 steps): 2.5 min on 16 vCPUs (Intel Xeon)"}, {"method": "PBEsol with its own U and V", "program": "our DFT code", "structure_from": "r²SCAN+U", "calculation": "linear response for U and V", "magnetic_order_of_its_ground_state": "antiferromagnetic", "values": {"spin moment of Co": 2.59}, "vCPU_hours": 5.3, "longest_run": "Our DFT code, PBEsol+U+V self-consistent Hubbard parameters by DFPT with ground states and bands (28 atoms, 2×2×2 k-mesh, 8-point q-mesh, spin-polarised): 10 min on 32 vCPUs (AMD EPYC)"}, {"method": "r²SCAN with its own U and V", "program": "our DFT code", "structure_from": "r²SCAN+U", "calculation": "linear response for U and V in r²SCAN", "magnetic_order_of_its_ground_state": "antiferromagnetic", "values": {"spin moment of Co": 2.64}, "vCPU_hours": 62, "longest_run": "Our DFT code, r²SCAN+U+V self-consistent Hubbard parameters by finite-difference linear response in the cell and a supercell, with ground states and bands (224 atoms, 1 k-point, spin-polarised): 62 min on 60 vCPUs (AMD EPYC)"}], "hybrid functionals": [{"method": "B3LYP", "program": "our DFT code", "qualified_as": {"net spin moment": "in its own antiferromagnetic order"}, "values": {"magnetic order": "antiferromagnetic", "net spin moment": 0.0, "spin moment of Co": 2.58}, "vCPU_hours": 17, "longest_run": "Our DFT code, B3LYP relaxation (28 atoms, 32 k-points, spin-polarised, 6 steps): 22 min on 16 vCPUs (AMD EPYC)"}, {"method": "HSE06", "program": "our DFT code", "qualified_as": {"magnetic order": "its energy against the other sort of order wasn't established", "net spin moment": "in its own antiferromagnetic order"}, "values": {"magnetic order": "antiferromagnetic", "net spin moment": 0.0, "spin moment of Co": 2.6}, "vCPU_hours": 15, "longest_run": "Our DFT code, HSE06 relaxation (28 atoms, 32 k-points, spin-polarised, 5 steps): 16 min on 16 vCPUs (AMD EPYC)"}, {"method": "HSE06+D3", "program": "our DFT code", "qualified_as": {"magnetic order": "its energy against the other sort of order wasn't established", "net spin moment": "in its own antiferromagnetic order"}, "values": {"magnetic order": "antiferromagnetic", "net spin moment": 0.0, "spin moment of Co": 2.59}, "vCPU_hours": 28, "longest_run": "Our DFT code, HSE06+D3 relaxation (28 atoms, 32 k-points, spin-polarised, 5 steps): 25 min on 16 vCPUs (Intel Xeon)"}, {"method": "HSEsol", "program": "our DFT code", "qualified_as": {"magnetic order": "its energy against the other sort of order wasn't established", "net spin moment": "in its own antiferromagnetic order"}, "values": {"magnetic order": "antiferromagnetic", "net spin moment": 0.0, "spin moment of Co": 2.58}, "vCPU_hours": 18, "longest_run": "Our DFT code, HSEsol relaxation (28 atoms, 32 k-points, spin-polarised, 5 steps): 16 min on 16 vCPUs (AMD EPYC)"}, {"method": "PBE0", "program": "our DFT code", "qualified_as": {"magnetic order": "its energy against the other sort of order wasn't established", "net spin moment": "in its own antiferromagnetic order"}, "values": {"magnetic order": "antiferromagnetic", "net spin moment": 0.0, "spin moment of Co": 2.6}, "vCPU_hours": 18, "longest_run": "Our DFT code, PBE0 relaxation (28 atoms, 32 k-points, spin-polarised, 5 steps): 19 min on 16 vCPUs (AMD EPYC)"}, {"method": "r²SCAN0", "program": "our DFT code", "qualified_as": {"magnetic order": "its energy against the other sort of order wasn't established", "net spin moment": "in its own antiferromagnetic order"}, "values": {"magnetic order": "antiferromagnetic", "net spin moment": 0.0, "spin moment of Co": 2.63}, "vCPU_hours": 18, "longest_run": "Our DFT code, r²SCAN0 relaxation (28 atoms, 32 k-points, spin-polarised, 5 steps): 23 min on 16 vCPUs (AMD EPYC)"}, {"method": "r²SCANh", "program": "our DFT code", "qualified_as": {"magnetic order": "its energy against the other sort of order wasn't established", "net spin moment": "in its own antiferromagnetic order"}, "values": {"magnetic order": "antiferromagnetic", "net spin moment": 0.0, "spin moment of Co": 2.58}, "vCPU_hours": 16, "longest_run": "Our DFT code, r²SCANh relaxation (28 atoms, 32 k-points, spin-polarised, 6 steps): 16 min on 16 vCPUs (AMD EPYC)"}]}, "without_a_value": [{"methods": ["r²SCAN in ABINIT"], "why": "It gave no result. It was stopped before it finished."}, {"methods": ["SCAN in VASP"], "why": "Our set-up doesn't run it."}, {"methods": ["r²SCAN-L in VASP"], "why": "Our set-up doesn't run it."}, {"methods": ["OFR2 in VASP"], "why": "Our set-up doesn't run it."}]}